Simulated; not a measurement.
{"series": "Wet etching by HF, with 3 further water molecules: Si(OSiH₃)–OSiH₃, with OH or F on the centre", "what_changes": "the number of F groups on the centre", "about": "These values are gathered from the members' own records, and the series may have further members that aren't given here. A pair of members is compared in the methods that have both. The methods disagree on it if two put it in opposite orders, each by more than any stated margin, and it's otherwise too close to tell if one is within that margin. Signs are counted likewise. A percentage is null where the mean size is within the margin. Agreement between methods doesn't show that they're right.", "quantities": [{"quantity": "the free-energy barrier at 25 °C, in kJ/mol, as the largest rise from the separate reactants, their complex or an intermediate", "methods_and_checks": ["Each cluster is a free molecule, whose name gives the bond that breaks after a dash, or as atoms 1 and 2 of its SMILES, and one step's rate isn't a film's etch rate. The functionals' values are def2-TZVPD single points by PySCF 2.15.1, in SMD water unless another continuum is named, on B3LYP-D4's structures, which a learned potential proposed, and with B3LYP-D4's vibrations. Any CCSD(T) is Psi4 1.11's DLPNO, with MP2's correction to the basis limit and ωB97M-V's solvation. The separate reactants are the cluster alone, and the etchant with its waters, each at 1 mol/L but for water, which is pure. Every method's barrier is along the path whose top is the lowest found by ωB97M-V, though it may start from a minimum beside that path, and every method's highest free energy is on that same path, which needn't be the lowest by the other methods. These calculations missed their check against measurements. ωB97M-V's barriers are 13 kJ/mol (17%) off on average for molecules in water, and order 49 of 53 clearly different pairs rightly, but its differences are about as far off as the measured ones are large. Against films' etch rates it's 27 kJ/mol (30%) off for Si, Ge and their compounds, and 44 (54%) too low for metals' oxides. It orders only 24 of 35 clear pairs of films rightly, and wrongly makes nitride faster than silica in dilute HF, and Ge slower than Si in H₂O₂."], "members": [{"member": "Si(OSiH₃)(OH)₂–OSiH₃", "note": "Associative.", "ωB97M-V": 55.1, "PBE0-D3(BJ)": 57.4, "r²SCAN-D4": 48.2, "LC-ωPBE-D3(BJ)": 57.2, "CCSD(T)": 67.6, "ωB97M-V in C-PCM": 63.7}, {"member": "Si(OSiH₃)(OH)F–OSiH₃", "note": "Associative.", "ωB97M-V": 44.7, "PBE0-D3(BJ)": 48.7, "r²SCAN-D4": 40.9, "LC-ωPBE-D3(BJ)": 48.8, "CCSD(T)": 57.7, "ωB97M-V in C-PCM": 51.8}, {"member": "Si(OSiH₃)F₂–OSiH₃", "note": "Associative.", "ωB97M-V": 42.0, "PBE0-D3(BJ)": 50.4, "r²SCAN-D4": 43.1, "LC-ωPBE-D3(BJ)": 49.0, "CCSD(T)": 53.0, "ωB97M-V in C-PCM": 49.2}], "agreement": {"margin": 4.0, "all methods": {"on_each_member's_sign": {"agree": 3, "disagree": 0}, "on_each_pair's_order": {"agree": 2, "disagree": 0, "too_close_to_tell": 1}}, "PBE0-D3(BJ) against ωB97M-V": {"on_each_member's_sign": {"agree": 3, "disagree": 0}, "on_each_pair's_order": {"agree": 2, "disagree": 0, "too_close_to_tell": 1}, "mean_difference": 4.9, "mean_absolute_difference_as_percent_of_the_mean_size": 10.4, "mean_absolute_difference_in_changes_between_members_as_percent_of_their_mean_size": 46.6}, "r²SCAN-D4 against ωB97M-V": {"on_each_member's_sign": {"agree": 3, "disagree": 0}, "on_each_pair's_order": {"agree": 2, "disagree": 0, "too_close_to_tell": 1}, "mean_difference": -3.2, "mean_absolute_difference_as_percent_of_the_mean_size": 8.3, "mean_absolute_difference_in_changes_between_members_as_percent_of_their_mean_size": 61.1}, "LC-ωPBE-D3(BJ) against ωB97M-V": {"on_each_member's_sign": {"agree": 3, "disagree": 0}, "on_each_pair's_order": {"agree": 2, "disagree": 0, "too_close_to_tell": 1}, "mean_difference": 4.4, "mean_absolute_difference_as_percent_of_the_mean_size": 9.3, "mean_absolute_difference_in_changes_between_members_as_percent_of_their_mean_size": 37.4}, "CCSD(T) against ωB97M-V": {"on_each_member's_sign": {"agree": 3, "disagree": 0}, "on_each_pair's_order": {"agree": 2, "disagree": 0, "too_close_to_tell": 1}, "mean_difference": 12.2, "mean_absolute_difference_as_percent_of_the_mean_size": 25.7, "mean_absolute_difference_in_changes_between_members_as_percent_of_their_mean_size": 15.3}, "ωB97M-V in C-PCM against ωB97M-V": {"on_each_member's_sign": {"agree": 3, "disagree": 0}, "on_each_pair's_order": {"agree": 2, "disagree": 0, "too_close_to_tell": 1}, "mean_difference": 7.63, "mean_absolute_difference_as_percent_of_the_mean_size": 16.1, "mean_absolute_difference_in_changes_between_members_as_percent_of_their_mean_size": 11.5}}}, {"quantity": "the path's highest free energy above the separate reactants at 25 °C, in kJ/mol", "methods_and_checks": ["Each cluster is a free molecule, whose name gives the bond that breaks after a dash, or as atoms 1 and 2 of its SMILES, and one step's rate isn't a film's etch rate. The functionals' values are def2-TZVPD single points by PySCF 2.15.1, in SMD water unless another continuum is named, on B3LYP-D4's structures, which a learned potential proposed, and with B3LYP-D4's vibrations. Any CCSD(T) is Psi4 1.11's DLPNO, with MP2's correction to the basis limit and ωB97M-V's solvation. The separate reactants are the cluster alone, and the etchant with its waters, each at 1 mol/L but for water, which is pure. Every method's barrier is along the path whose top is the lowest found by ωB97M-V, though it may start from a minimum beside that path, and every method's highest free energy is on that same path, which needn't be the lowest by the other methods. These calculations missed their check against measurements. ωB97M-V's barriers are 13 kJ/mol (17%) off on average for molecules in water, and order 49 of 53 clearly different pairs rightly, but its differences are about as far off as the measured ones are large. Against films' etch rates it's 27 kJ/mol (30%) off for Si, Ge and their compounds, and 44 (54%) too low for metals' oxides. It orders only 24 of 35 clear pairs of films rightly, and wrongly makes nitride faster than silica in dilute HF, and Ge slower than Si in H₂O₂."], "members": [{"member": "Si(OSiH₃)(OH)₂–OSiH₃", "ωB97M-V": 55.1, "PBE0-D3(BJ)": 57.4, "r²SCAN-D4": 48.2, "LC-ωPBE-D3(BJ)": 57.2, "CCSD(T)": 67.6, "ωB97M-V in C-PCM": 63.7}, {"member": "Si(OSiH₃)(OH)F–OSiH₃", "ωB97M-V": 44.7, "PBE0-D3(BJ)": 48.7, "r²SCAN-D4": 40.9, "LC-ωPBE-D3(BJ)": 48.8, "CCSD(T)": 57.7, "ωB97M-V in C-PCM": 51.8}, {"member": "Si(OSiH₃)F₂–OSiH₃", "ωB97M-V": 42.0, "PBE0-D3(BJ)": 50.4, "r²SCAN-D4": 43.1, "LC-ωPBE-D3(BJ)": 49.0, "CCSD(T)": 53.0, "ωB97M-V in C-PCM": 49.2}], "agreement": {"margin": 4.0, "all methods": {"on_each_member's_sign": {"agree": 3, "disagree": 0}, "on_each_pair's_order": {"agree": 2, "disagree": 0, "too_close_to_tell": 1}}, "PBE0-D3(BJ) against ωB97M-V": {"on_each_member's_sign": {"agree": 3, "disagree": 0}, "on_each_pair's_order": {"agree": 2, "disagree": 0, "too_close_to_tell": 1}, "mean_difference": 4.9, "mean_absolute_difference_as_percent_of_the_mean_size": 10.4, "mean_absolute_difference_in_changes_between_members_as_percent_of_their_mean_size": 46.6}, "r²SCAN-D4 against ωB97M-V": {"on_each_member's_sign": {"agree": 3, "disagree": 0}, "on_each_pair's_order": {"agree": 2, "disagree": 0, "too_close_to_tell": 1}, "mean_difference": -3.2, "mean_absolute_difference_as_percent_of_the_mean_size": 8.3, "mean_absolute_difference_in_changes_between_members_as_percent_of_their_mean_size": 61.1}, "LC-ωPBE-D3(BJ) against ωB97M-V": {"on_each_member's_sign": {"agree": 3, "disagree": 0}, "on_each_pair's_order": {"agree": 2, "disagree": 0, "too_close_to_tell": 1}, "mean_difference": 4.4, "mean_absolute_difference_as_percent_of_the_mean_size": 9.3, "mean_absolute_difference_in_changes_between_members_as_percent_of_their_mean_size": 37.4}, "CCSD(T) against ωB97M-V": {"on_each_member's_sign": {"agree": 3, "disagree": 0}, "on_each_pair's_order": {"agree": 2, "disagree": 0, "too_close_to_tell": 1}, "mean_difference": 12.2, "mean_absolute_difference_as_percent_of_the_mean_size": 25.7, "mean_absolute_difference_in_changes_between_members_as_percent_of_their_mean_size": 15.3}, "ωB97M-V in C-PCM against ωB97M-V": {"on_each_member's_sign": {"agree": 3, "disagree": 0}, "on_each_pair's_order": {"agree": 2, "disagree": 0, "too_close_to_tell": 1}, "mean_difference": 7.63, "mean_absolute_difference_as_percent_of_the_mean_size": 16.1, "mean_absolute_difference_in_changes_between_members_as_percent_of_their_mean_size": 11.5}}}, {"quantity": "the free energy of the whole reaction with the neutral reagent, between separate molecules with no explicit water at 25 °C, in kJ/mol", "methods_and_checks": ["Each cluster is a free molecule, whose name gives the bond that breaks after a dash, or as atoms 1 and 2 of its SMILES, and one step's rate isn't a film's etch rate. The functionals' values are def2-TZVPD single points by PySCF 2.15.1, in SMD water unless another continuum is named, on B3LYP-D4's structures, which a learned potential proposed, and with B3LYP-D4's vibrations. Any CCSD(T) is Psi4 1.11's DLPNO, with MP2's correction to the basis limit and ωB97M-V's solvation. The separate reactants are the cluster alone, and the etchant with its waters, each at 1 mol/L but for water, which is pure.", "Against eight measured equilibria, ωB97M-V's net reactions are 28 kJ/mol (109%) too favourable for the four in which HF replaces a borate's OH, and 6 (47%) off on average for the rest.", "Against the NBS tables (Wagman et al., J. Phys. Chem. Ref. Data 11, Suppl. 2, 1982), ωB97M-V in SMD hydrates a lone HF 14 kJ/mol (43%) too weakly, and a water 4 kJ/mol (16%) too strongly, which by itself makes the side with HF too high."], "members": [{"member": "Si(OSiH₃)(OH)₂–OSiH₃", "ωB97M-V": -26.8, "PBE0-D3(BJ)": -24.6, "r²SCAN-D4": -29.7, "LC-ωPBE-D3(BJ)": -23.0, "CCSD(T)": -25.6, "ωB97M-V in C-PCM": -24.1}, {"member": "Si(OSiH₃)(OH)F–OSiH₃", "ωB97M-V": -22.4, "PBE0-D3(BJ)": -20.1, "r²SCAN-D4": -25.7, "LC-ωPBE-D3(BJ)": -18.1, "CCSD(T)": -21.5, "ωB97M-V in C-PCM": -19.5}, {"member": "Si(OSiH₃)F₂–OSiH₃", "ωB97M-V": -13.7, "PBE0-D3(BJ)": -11.6, "r²SCAN-D4": -17.3, "LC-ωPBE-D3(BJ)": -9.1, "CCSD(T)": -13.4, "ωB97M-V in C-PCM": -10.6}], "agreement": {"margin": 4.0, "all methods": {"on_each_member's_sign": {"agree": 3, "disagree": 0}, "on_each_pair's_order": {"agree": 2, "disagree": 0, "too_close_to_tell": 1}}, "PBE0-D3(BJ) against ωB97M-V": {"on_each_member's_sign": {"agree": 3, "disagree": 0}, "on_each_pair's_order": {"agree": 3, "disagree": 0}, "mean_difference": 2.2, "mean_absolute_difference_as_percent_of_the_mean_size": 10.5, "mean_absolute_difference_in_changes_between_members_as_percent_of_their_mean_size": 1.5}, "r²SCAN-D4 against ωB97M-V": {"on_each_member's_sign": {"agree": 3, "disagree": 0}, "on_each_pair's_order": {"agree": 2, "disagree": 0, "too_close_to_tell": 1}, "mean_difference": -3.27, "mean_absolute_difference_as_percent_of_the_mean_size": 15.6, "mean_absolute_difference_in_changes_between_members_as_percent_of_their_mean_size": 5.3}, "LC-ωPBE-D3(BJ) against ωB97M-V": {"on_each_member's_sign": {"agree": 3, "disagree": 0}, "on_each_pair's_order": {"agree": 3, "disagree": 0}, "mean_difference": 4.23, "mean_absolute_difference_as_percent_of_the_mean_size": 20.2, "mean_absolute_difference_in_changes_between_members_as_percent_of_their_mean_size": 6.1}, "CCSD(T) against ωB97M-V": {"on_each_member's_sign": {"agree": 3, "disagree": 0}, "on_each_pair's_order": {"agree": 3, "disagree": 0}, "mean_difference": 0.8, "mean_absolute_difference_as_percent_of_the_mean_size": 3.8, "mean_absolute_difference_in_changes_between_members_as_percent_of_their_mean_size": 6.9}, "ωB97M-V in C-PCM against ωB97M-V": {"on_each_member's_sign": {"agree": 3, "disagree": 0}, "on_each_pair's_order": {"agree": 3, "disagree": 0}, "mean_difference": 2.9, "mean_absolute_difference_as_percent_of_the_mean_size": 13.8, "mean_absolute_difference_in_changes_between_members_as_percent_of_their_mean_size": 3.1}}}]}